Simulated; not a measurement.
{"formula": "UPdCu4", "space_group": "F-43m", "property": "a calculation that gave no result", "of": {"calculation": "small strains"}, "method": {"name": "small strains, for the crystal as relaxed in r²SCAN", "program": "The DFT code for the ground state"}, "notes": ["The remaining notes are on the crystal's structure and ground state.", "A partly filled 5f shell has several states in r²SCAN, and a calculation can end in one that is up to 0.1 eV per atom above the lowest, with another gap and another ranking of the magnetic orders. In our tests, r²SCAN's volumes for metals with moments on uranium ran from 4% too small to 7% too large.", "DFT can miss strong correlation in the 5f bands of uranium, so the real states at the Fermi level may be quite different.", "r²SCAN can give a metal moments that are too large, or that the real one lacks, and can choose the wrong order."], "caution": "The crystal's structure or ground state is in some doubt; see the notes after the results.", "structure": {"cell": {"a": 7.05}, "sites": [["U", "4a", 0, 0, 0], ["Pd", "4c", 0.25, 0.25, 0.25], ["Cu", "16e", 0.624, 0.624, 0.624]], "relaxed_in": "r²SCAN", "starting_structure": "a calculated one from the Materials Project"}, "ground_state": {"method": "r²SCAN", "program": "dft", "energy_above_hull_meV_per_atom": 5, "magnetic_order": "antiferromagnetic"}, "notes_on_the_results": {"notes": ["A strained cell's calculation didn't finish.", "The remaining notes are on the crystal's structure and ground state.", "The ground state's moments on uranium are the spins alone, without the orbital moments that spin–orbit coupling brings. The real moments on uranium, and their order, may be quite different, and in many such metals they vanish."]}, "run_times": {"this_calculation": ["r²SCAN relaxation in a fixed cell for the elastic constants, with its SCF unconverged, 2 runs (24 atoms, 9×9×9 k-mesh, spin-polarised): 33 to 47 min each on 32 vCPUs (AMD EPYC).", "r²SCAN relaxation in a fixed cell for the elastic constants, with its SCF unconverged (24 atoms, 9×9×9 k-mesh, spin-polarised): 3.5 h on 16 vCPUs (AMD EPYC).", "r²SCAN relaxation in a fixed cell for the elastic constants (24 atoms, 9×9×9 k-mesh, spin-polarised, 4 steps): 17 min on 32 vCPUs (AMD EPYC).", "r²SCAN relaxation in a fixed cell for the elastic constants, unfinished (24 atoms, 9×9×9 k-mesh, spin-polarised): 6.0 h on 16 vCPUs (AMD EPYC).", "Together these used 205 vCPU-hours."]}}